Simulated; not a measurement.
{"formula": "V2O5", "space_group": "Pnma", "property": "point defect", "of": {"defect": "F on O's site", "site": ["O", "4c", 0.2882, 0.25, 0.8826]}, "method": {"name": "DD-RSH-CAM supercell at one k-point, with the atoms held where r²SCAN+rVV10 left them after a search in PBEsol, and corrected for its size", "program": "Our DFT code for the hybrid's energies, with VASP 6.6.1 for the search and the defect's orbitals, our DFT code for the band gap and the permittivities, and pydefect 0.10.1 for the correction", "known_error": "Seventeen donors' levels were 0.19 eV from measured ones on average, but the six deeper than 0.1 eV were 0.4 off and the worst 1.7. Those checks against measurement, and any on this hybrid's levels in the notes, took its energies from VASP, and weren't repeated with our DFT code's, which are used here."}, "notes": ["Charges from +1 to −1 were calculated, in a supercell of 84 atoms whose images lie 9.8 Å apart. There, at one mean-value k-point, away from Γ, VASP relaxed nine defect structures with PBEsol, and then, with r²SCAN+rVV10, the best at each charge that the defect held. A relaxation stops, often at its first step in the second functional, once it is predicted to gain under 4 meV more in the first or 8 meV in the second, and that gain is counted. One that runs out of steps may have up to 50 meV left. The size correction (after Kumagai and Oba) uses a static permittivity of 7 to 21 by axis. Of three sites it is on the one that is lowest at a charge of +1, by 0.22 and 0.23 eV in PBEsol. Its other charges were started only there, and on another site its levels may differ. Of the five sites that O has, only three were calculated.", "Only the nearest neighbours are listed, so longer bonds may be left out.", "The remaining notes are on the crystal's structure and ground state.", "In our tests on thirteen oxides of pentavalent V, the gap in r²SCAN was from 13% narrower than the measured one to 30% wider, and more often wider."], "caution": "Some of these results are doubtful; see the notes after them.", "values": {"host_band_gap_eV": 4.93, "stable_charges": [1, 0], "transition_levels": [{"charges": "+1/0", "above_valence_band_eV": 2.55, "below_conduction_band_eV": 2.37}]}, "structure": {"cell": {"a": 9.897, "b": 3.555, "c": 9.849}, "sites": [["V", "4c", 0.0703, 0.25, 0.1064], ["V", "4c", 0.374, 0.25, 0.0168], ["O", "4c", 0.0711, 0.25, 0.5372], ["O", "4c", 0.2441, 0.25, 0.1437], ["O", "4c", 0.2882, 0.25, 0.8826], ["O", "4c", 0.4359, 0.25, 0.544], ["O", "4c", 0.4955, 0.25, 0.2523]], "relaxed_in": "r²SCAN+rVV10", "starting_structure": "a calculated one from the Materials Project"}, "ground_state": {"method": "r²SCAN+rVV10", "program": "our DFT code", "energy_above_hull_meV_per_atom": 26, "magnetic_order": "none"}, "notes_on_the_results": {"notes": ["VASP then ran DD-RSH-CAM on two of the defect's structures and on the perfect cell, with the atoms held. Those are the states that were stable in r²SCAN or might become so, and the hybrid hasn't tested any other charge. The valence-band top is the perfect cell's highest level, moved by r²SCAN's step from its k-point to the true top, and the gap of 4.9 eV is DD-RSH-CAM's by our DFT code. DD-RSH-CAM's share of exact exchange falls from 100% at short range to 21% at long range, which is the inverse of the crystal's electronic permittivity, and is half way between at 0.4 Å. Where a band edge is made of d levels whose shell isn't full, DD-RSH-CAM's gap can be far too wide: by 1 to 3 eV in the monoxides from MnO to NiO (Liu et al., 2020, J. Phys.: Condens. Matter 32, 015502). In our tests it is 0.7 eV too wide in TiO₂, whose shell is empty, and in LiCoO₂, whose cobalt has no moment, it is 6.5 eV where HSE06 gives 4.2. Our DFT code then ran each of VASP's DD-RSH-CAM supercells again, with its own PAW files, starting from VASP's spins, and sought no other spin. The hybrid's energies and forces, the potentials for its size corrections and the perfect cell's levels are all our DFT code's. VASP's runs give only the shapes and heights of the defect's orbitals, which decide whether a state counts, and the atoms' shares of the spin.", "As the Fermi level rises through the gap, the defect's charge goes from +1 to 0. (+1/0) lies 2.55 eV above the valence-band top and 2.37 eV below the conduction-band bottom. No negative state was found to be stable in the gap.", "Counting from the valence-band top, the study from r²SCAN+rVV10's energies, in HSE06's gap of 3.6 eV, has (+1/0) at 2.58 eV. That puts (+1/0) 0.98 eV below HSE06's conduction-band bottom.", "At a charge of +1, it has 1 V at 1.75 Å, where O had 1 V at 1.57 Å. At a charge of 0, with one unpaired electron and 85% of the atoms' spin on one V, it has 1 V at 1.75 Å, where O had 1 V at 1.57 Å.", "At a charge of 0, DD-RSH-CAM leaves a force of 3.6 eV/Å, net of any in the perfect cell, on an atom, so that state might gain up to some tenths of an eV by relaxing.", "The remaining notes are on the crystal's structure and ground state.", "The crystal lies 26 meV per atom above another structure of this formula, one from our own calculations in space group P4/n."]}, "run_times": {"this_property": ["Our DFT code, r²SCAN DFPT permittivity and Born charges with their ground state (28 atoms, 40 k-points, further k-points of its own for the field's response): 21 s on 16 vCPUs (AMD EPYC).", "Our DFT code, RPA@r²SCAN dielectric matrix at one q-point with its ground state (28 atoms, 3 k-points, 1,446 empty bands, 150 eV screening cutoff): 57 s on 16 vCPUs (AMD EPYC).", "Our DFT code, DD-RSH-CAM single point (28 atoms, 32 k-points): 3.2 min on 16 vCPUs (AMD EPYC).", "Our DFT code, DD-RSH-CAM's screened stand-in single point with band energies (28 atoms, 32 k-points, bands at 2 k-points): 4.1 min on 16 vCPUs (AMD EPYC).", "Our DFT code, r²SCAN single point (28 atoms, 32 k-points): 16 s on 4 vCPUs (AMD EPYC).", "Our DFT code, r²SCAN single point (28 atoms, 108 k-points): 9 s on 16 vCPUs (AMD EPYC).", "Our DFT code, r²SCAN single point with band energies, 3 runs (28 atoms, 32 k-points): from 8 s (bands at 30 k-points) to 13 s (bands at 67 k-points) on 16 vCPUs (AMD EPYC), summing to 29 s.", "Our DFT code, r²SCAN single point with band energies (28 atoms, 72 k-points, bands at 4 k-points): 19 s on 4 vCPUs (AMD EPYC).", "Our DFT code, HSE06 single point with band energies (28 atoms, 32 k-points, bands at 2 k-points): 3.0 min on 16 vCPUs (AMD EPYC).", "Our DFT code, r²SCAN DFPT Γ-point phonons, permittivity and Born charges with their ground state (28 atoms, 40 k-points, further k-points of its own for the field's response): 83 s on 16 vCPUs (AMD EPYC).", "pydefect, finite-size charge corrections, 10 runs: 2 to 4 s each on 4 vCPUs, summing to 23 s.", "Our DFT code, DD-RSH-CAM single point of a supercell, 3 runs (84 atoms, 1 k-point): from 3.0 min to 29 min (spin-polarised) on 4 vCPUs (Intel Xeon), summing to 36 min.", "Its runs, timed or not, include those on the perfect crystal, and the semilocal search for the defect's structures."]}}